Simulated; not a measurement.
{"formula": "FeIr2", "space_group": "P-3m1", "property": "Bader charges", "method": {"name": "r²SCAN, with Bader's analysis of the density", "program": "our DFT code", "known_error": "In our tests on over 100 crystals, our DFT code's and VASP's mean charges of an element differed by 0.01 e in the median, and by about 0.3 e at most, in perchlorates, where our DFT code's match a calculation with all the electrons."}, "notes": ["A Bader charge is not an oxidation state: in a salt it's usually smaller, and in an alloy it also counts how the atoms share the space.", "Our own script averages the atoms' charges, and gives any maximum of the density on a bond between two like atoms of a non-metal or metalloid to those atoms.", "Electrons between the atoms, as in an electride, count as an atom's unless the density has a maximum there.", "The values leave out spin–orbit coupling.", "The remaining notes are on the crystal's structure and ground state.", "r²SCAN puts the magnetic metals Cr, Fe and Co too low in energy beside many of their compounds, so one that has been made can seem unstable, most of all where that element is among its competing phases.", "r²SCAN can give a metal moments that are too large, or that the real one lacks, and can choose the wrong order."], "caution": "The crystal's structure or ground state is in some doubt; see the notes after the results.", "values": {"mean_charges_e": {"Fe": 0.62, "Ir": -0.31}, "mean_basin_volumes_Å3": {"Fe": 10.1, "Ir": 15.4}}, "structure": {"cell": {"a": 2.701, "c": 6.473}, "sites": [["Fe", "1a", 0, 0, 0], ["Ir", "2d", "1/3", "2/3", 0.322]], "relaxed_in": "r²SCAN", "starting_structure": "a calculated one from the Alexandria database"}, "ground_state": {"method": "r²SCAN", "program": "our DFT code", "energy_above_hull_meV_per_atom": 95, "magnetic_order": "antiferromagnetic", "kind_of_order_is_decided_in_this_method": false}, "notes_on_the_results": {"notes": ["The remaining notes are on the crystal's structure and ground state.", "Another structure of this formula, one from Alexandria in space group C2/m, lies 45 meV per atom below the crystal.", "The magnetic order is undecided, since the lowest states are too close to rank with confidence."]}, "run_times": {"this_property": ["Our DFT code, r²SCAN single point with Bader charges (6 atoms, 3,042 k-points, spin-polarised): 22 s on 16 vCPUs (AMD EPYC)."]}}